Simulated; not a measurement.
{"formula": "SrSc2S4", "space_group": "Pnma", "property": "point defect", "of": {"defect": "Sr on Sc's site", "site": ["Sc", "4c", 0.0598, 0.25, 0.3903]}, "method": {"name": "r²SCAN supercell at one k-point, searched from several starting structures in PBEsol, corrected for its size, and set against HSE06's band edges", "program": "VASP 6.6.1, with our DFT code for the band edges and the permittivity, and pydefect 0.10.1 for the correction", "known_error": "This sort of defect wasn't checked systematically, but donors' levels deeper than 0.1 eV were 0.4 eV from measured ones on average, and anion vacancies' 0.6 eV, and localised holes were up to 0.8 eV too deep; formation energies were 0.5 eV off for Schottky and Frenkel pairs, nearly all in halides, and a like calculation of neutral oxygen vacancies was 0.8 eV off."}, "notes": ["Only the nearest neighbours are listed, so longer bonds may be left out.", "The remaining notes are on the crystal's structure and ground state.", "The gap in r²SCAN is typically 20 to 30% too narrow, by our tests."], "caution": "Some of these results are doubtful; see the notes after them.", "values": {"host_band_gap_eV": 2.33, "stable_charges": [0, -1], "further_charges_may_be_stable": true, "transition_levels": [{"charges": "0/-1", "above_valence_band_eV": 0.29, "below_conduction_band_eV": 2.04}], "formation_energy_with_fermi_level_at_valence_band_top_eV": {"+1": 2.37, "0": 1.69, "-1": 1.98}, "formation_energy_with_fermi_level_in_mid_gap_eV": 0.82, "growth_for_these_energies": {"favours_the_defect": "most", "chemical_potentials_from_elements_at_0_K_eV": {"Sr": -4.93, "Sc": -5.63}, "in_equilibrium_with": ["elemental S", "solid SrS from the Materials Project"]}, "opposite_growth": {"chemical_potentials_from_elements_at_0_K_eV": {"Sr": -2.78, "Sc": -2.12}, "in_equilibrium_with": ["solid Sc₃S₄ (structure by analogy)"], "adds_to_formation_energy_eV": 1.37}, "unpaired_electrons": {"0": 1, "-1": 0}}, "structure": {"cell": {"a": 11.692, "b": 3.793, "c": 13.707}, "sites": [["Sr", "4c", 0.2392, 0.25, 0.1661], ["Sc", "4c", 0.0598, 0.25, 0.3903], ["Sc", "4c", 0.0811, 0.25, 0.9014], ["S", "4c", 0.0863, 0.25, 0.5747], ["S", "4c", 0.2964, 0.25, 0.8398], ["S", "4c", 0.3777, 0.25, 0.5269], ["S", "4c", 0.4721, 0.25, 0.2844]], "relaxed_in": "r²SCAN", "starting_structure": "a measured one from the Crystallography Open Database"}, "ground_state": {"method": "r²SCAN", "program": "our DFT code", "energy_above_hull_meV_per_atom": 0, "magnetic_order": "none"}, "notes_on_the_results": {"notes": ["Charges from +1 to −1 were calculated, in a supercell of 84 atoms whose images lie 11.4 Å apart. There, at one mean-value k-point, away from Γ, VASP relaxed ten defect structures with PBEsol, and then, with r²SCAN, the best at each charge that the defect held. A relaxation stops, often at its first step in the second functional, once it is predicted to gain under 4 meV more in the first or 8 meV in the second, and that gain is counted. One that runs out of steps may have up to 50 meV left. The size correction (after Kumagai and Oba) uses a static permittivity of 15.1 to 18.8 by axis. Of two sites it is on the one that is lowest at a charge of −1, by 0.19 eV in PBEsol. Its other charges were started only there, and on another site its levels may differ.", "Aligned by the mean electrostatic potential, HSE06's valence-band top lies 0.34 eV below r²SCAN's, and its conduction-band bottom 0.26 eV above r²SCAN's, whose gap is 1.73 eV with the supercell's settings. Unless it is said below, a deep level stays put while those edges move, so its depth changes by that edge's shift.", "At the level (0/−1) the hole is localised on a pair of S that were 3.29 Å apart. Its energy is taken from the orbital that it empties, in the distorted cell with that orbital filled, since r²SCAN would spread it out, and moves with the valence-band top from r²SCAN to HSE06. In our tests holes that spread this far over their neighbours came out 0.2 to 0.3 eV too deep in a cell of the usual size. So this acceptor may really be shallow. It isn't known whether the defect can turn positive, since no starting structure put a second hole into the first one's distortion.", "At a charge of −1, it has 6 S at 2.76 to 2.90 Å, where Sc had 6 S at 2.55 to 2.63 Å, and lies 0.3 Å off the site. At a charge of 0 the defect has the localised hole. It is shared by two S, which close from 3.29 to 3.02 Å and hold 35% and 23% of its orbital.", "At a charge of +1 it or the atoms near it can rearrange, but the best such structure that was found misses being stable by 0.68 eV where it comes nearest: it has 6 S at 2.66 to 2.92 Å, where Sc had 6 S at 2.55 to 2.63 Å, and lies 0.5 Å off the site, and 2 S atoms have moved 0.7 Å off their sites, and two S have formed a bond of 2.14 Å.", "The following capture's numbers are only for information, and aren't settled, since the carrier is loosely trapped, and in GaN such a one's emission came out 0.8 eV too low. At a charge of 0 the defect can capture an electron from the conduction-band bottom, which frees 2.04 eV. The atoms then move, by 2.3 amu^½ Å in mass-weighted distance, and give 0.46 eV to phonons, so the emission peaks at 1.58 eV. Of that relaxation, 0.13 eV is the correction for the cell's size, mostly for the ions' polarisation beyond it. The motion and its forces are only those within the cell. By the forces that set off that motion, the phonons' mean energy is 34 meV, and so the Huang–Rhys factor is 13. That makes the band 0.29 eV wide at half its height in the cold, and 0.39 eV at 300 K. The two states' parabolas cross 1.4 eV up, which is the classical barrier to capture without light. Any error in HSE06's gap passes into these energies.", "With the Fermi level less than 0.35 eV below the conduction-band bottom its energy is below zero, so it would form until it had pushed the Fermi level back."]}, "run_times": {"this_property": ["Our DFT code, r²SCAN single point (28 atoms, 20 k-points): 49 s on 4 vCPUs (Intel Xeon Platinum 8259CL).", "Our DFT code, HSE06 single point with band energies (28 atoms, 24 k-points, bands at 2 k-points): 4.1 min on 32 vCPUs (AMD EPYC).", "Our DFT code, r²SCAN single point with band energies (28 atoms, 48 k-points, bands at 4 k-points): 11 s on 16 vCPUs (AMD EPYC).", "Our DFT code, r²SCAN DFPT Γ-point phonons, permittivity and Born charges with their ground state (28 atoms, 24 k-points, further k-points of its own for the field's response): 2.6 min on 16 vCPUs (AMD EPYC).", "pydefect, finite-size charge corrections, 17 runs: 2 to 5 s each on 4 vCPUs (AMD EPYC), summing to 48 s.", "Its runs, timed or not, include those on the perfect crystal, and any on an element, but not those behind its hull of competing phases."]}}